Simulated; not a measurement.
{"formula": "CdSe", "space_group": "F-43m", "property": "point defect", "of": {"defect": "interstitial H"}, "method": {"name": "r²SCAN+rVV10 supercell at one k-point, searched from several starting structures in PBEsol, corrected for its size, and set against HSE06's band edges", "program": "VASP 6.6.1, with our DFT code for the band edges and the permittivity, and pydefect 0.10.1 for the correction", "known_error": "Hydrogen's levels were 0.07 eV from measured ones on average in eight semiconductors; formation energies were 0.5 eV off for Schottky and Frenkel pairs, nearly all in halides, and a like calculation of neutral oxygen vacancies was 0.8 eV off."}, "notes": ["Charges from +1 to −1 were calculated, in a supercell of 54 atoms whose images lie 12.9 Å apart. There, at one mean-value k-point, away from Γ, VASP relaxed eleven defect structures with PBEsol, and then, with r²SCAN+rVV10, the best at each charge that the defect held. A relaxation stops, often at its first step in the second functional, once it is predicted to gain under 4 meV more in the first or 8 meV in the second, and that gain is counted. One that runs out of steps may have up to 50 meV left. The size correction (after Kumagai and Oba) uses a static permittivity of 9.9.", "H₂ is taken as no richer than at 1000 K and 1 bar, and all else is at 0 K.", "Only the nearest neighbours are listed, so longer bonds may be left out."], "caution": "The crystal's structure or ground state is in some doubt; see the notes after the results.", "structure": {"cell": {"a": 6.101}, "sites": [["Cd", "4a", 0, 0, 0], ["Se", "4c", 0.25, 0.25, 0.25]], "relaxed_in": "r²SCAN+rVV10", "starting_structure": "a calculated one from the Materials Project"}, "values": {"host_band_gap_eV": 1.52, "stable_charges": [1, 0], "transition_levels": [{"charges": "+1/0", "above_valence_band_eV": 1.51, "below_conduction_band_eV": 0.01, "kind": "shallow donor"}], "formation_energy_with_fermi_level_at_valence_band_top_eV": {"+1": 0.69, "0": 2.19, "-1": 3.79}, "formation_energy_with_fermi_level_in_mid_gap_eV": 1.45, "growth_for_these_energies": {"favours_the_defect": "most", "chemical_potentials_from_elements_at_0_K_eV": {"H": -0.71}, "in_equilibrium_with": ["H₂ gas at 1000 K and 1 bar"]}}, "ground_state": {"method": "r²SCAN+rVV10", "program": "our DFT code", "energy_above_hull_meV_per_atom": 0, "magnetic_order": "none"}, "notes_on_the_results": {"notes": ["Aligned by the mean electrostatic potential, HSE06's valence-band top lies 0.27 eV below r²SCAN+rVV10's, and its conduction-band bottom 0.25 eV above r²SCAN+rVV10's, whose gap is 1.01 eV with the supercell's settings. Unless it is said below, a deep level stays put while those edges move, so its depth changes by that edge's shift.", "The level (+1/0) is shallow: no deeper state of its electron was found by a search that began in PBEsol, and a hydrogen-like model with a calculated band mass of 0.11 free-electron masses binds it by roughly 0.015 eV. No negative state was found to be stable in the gap (though the crossing (+1/−1) lies only 0.03 eV inside the conduction band).", "At a charge of +1, it has 1 Se at 1.49 Å.", "At a charge of −1 it or the atoms near it can rearrange, but the best such structure that was found misses being stable by 0.08 eV where it comes nearest: it has 2 Cd at 1.99 to 2.02 Å.", "The remaining notes are on the crystal's structure and ground state.", "At its size, the gap in r²SCAN+rVV10 is typically 20 to 40% too narrow, by our tests, and can be under half the real one."]}, "run_times": {"this_property": ["Our DFT code, r²SCAN single point, 2 runs (2 atoms): 3 s (6×6×6 k-mesh) and 4 s (9×9×9 k-mesh) on 4 vCPUs (Intel Xeon).", "Our DFT code, r²SCAN single point with band energies, 3 runs (2 atoms): from 3 s (6×6×6 k-mesh, bands at 2 k-points) to 4 s (7×7×7 k-mesh, bands at 4 k-points) on 4 vCPUs, summing to 11 s.", "Our DFT code, HSE06 single point with band energies (2 atoms, 7×7×7 k-mesh, bands at 1 k-point): 12 s on 16 vCPUs (AMD EPYC).", "Our DFT code, r²SCAN DFPT Γ-point phonons, permittivity and Born charges with their ground state (2 atoms, 7×7×7 k-mesh, 10×10×10 k-mesh for the density and further k-points of its own for the field's response): 19 s on 4 vCPUs (AMD EPYC).", "pydefect, finite-size charge corrections, 11 runs: 2 to 3 s each on 4 vCPUs (AMD EPYC), summing to 26 s.", "Its runs, timed or not, include those on the perfect crystal, and any on an element, but not those behind its hull of competing phases."]}}